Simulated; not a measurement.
{"formula": "Cu2ZnSiTe2Se2", "space_group": "C2", "property": "second-order optical susceptibility", "method": {"name": "r²SCAN perturbation theory to third order, for the electrons at low frequency with the ions held", "program": "The DFT code, with our own scripts for the figures over directions", "known_error": "In our tests on CdTe, ZnGeP₂, GaAs and ZnO, whose gaps in r²SCAN are under 1.5 eV, the largest entries were 1.2, 1.2, 1.35 and 3.2 times those measured with infrared light (ZnO's by Zu et al., arXiv:2304.14532), and a smaller entry was far rougher."}, "notes": ["The response has local fields but no excitons, and keeps r²SCAN's own gap, which is about 0.7 eV on its k-mesh, though a mesh can miss the band edges.", "d is half of χ⁽²⁾, in Voigt's notation with x along a, y along b and z normal to both. Symmetry, and Kleinman's at low frequency, gives the entries that aren't listed, and all change sign in the inverted crystal.", "A powder's d is Kurtz and Perry's root mean square over orientations, which ignores phase matching. The largest d is a size, without its sign.", "Copper's filled 3d levels lie too high in r²SCAN, which often makes the gap far too narrow, so the electrons' response may be several times too large.", "The values leave out spin–orbit coupling.", "The remaining notes are on the crystal's structure and ground state.", "r²SCAN puts Cu's and Ag's filled d levels too high, so such a compound's gap is typically 0.6 to 1.1 eV too narrow, and can close."], "values": {"powder_d_pm_per_V": 87.1, "largest_d_with_pump_and_harmonic_polarised_alike_pm_per_V": 146, "light_polarised_for_that_d": "at θ = 43° from z and φ = 63° from x", "d_pm_per_V": {"d23": -91.0, "d14": -68.4, "d16": 42.9, "d22": -37.8}, "refractive_indices_for_light_polarised": {"along c": 3.068, "along b": 3.088, "at θ = 65° from z and φ = 0° from x": 3.215}, "miller_ratio_pm_per_V": 0.129}, "structure": {"cell": {"a": 12.779, "b": 5.76, "c": 5.737, "beta": 115.88}, "sites": [["Cu", "4c", 0.2498, 0, 0.2779], ["Zn", "2a", 0, 0.4869, 0], ["Si", "2b", 0, 0.0264, 0.5], ["Te", "4c", 0.1314, 0.7658, 0.8697], ["Se", "4c", 0.1234, 0.2446, 0.3836]], "relaxed_in": "r²SCAN", "starting_structure": "a calculated one from the Open Quantum Materials Database"}, "ground_state": {"method": "r²SCAN", "program": "dft", "energy_above_hull_meV_per_atom": 37, "magnetic_order": "none"}, "notes_on_the_results": {"notes": ["Miller's ratio is the powder's d over the cube of the mean linear susceptibility. The run bounds its own numerical error at 0.12 pm/V in an entry of d."]}, "run_times": {"this_property": ["r²SCAN DFPT Raman tensors and χ⁽²⁾ with their ground state (8 atoms, 4×4×4 k-mesh, 9×9×9 k-mesh for the density and further k-points of its own for the field's response): 23 min on 16 vCPUs (AMD EPYC)."]}}